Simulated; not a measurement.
{"formula": "MgHfFe4", "space_group": "F-43m", "property": "Bader charges", "method": {"name": "r²SCAN, with Bader's analysis of the density", "program": "our DFT code", "known_error": "In our tests on over 100 crystals, our DFT code's and VASP's mean charges of an element differed by 0.01 e in the median, and by about 0.3 e at most, in perchlorates, where our DFT code's match a calculation with all the electrons."}, "notes": ["A Bader charge is not an oxidation state: in a salt it's usually smaller, and in an alloy it also counts how the atoms share the space.", "Our own script averages the atoms' charges, and gives any maximum of the density on a bond between two like atoms of a non-metal or metalloid to those atoms.", "Electrons between the atoms, as in an electride, count as an atom's unless the density has a maximum there.", "The values leave out spin–orbit coupling.", "The remaining notes are on the crystal's structure and ground state.", "r²SCAN puts the magnetic metals Cr, Fe and Co too low in energy beside many of their compounds, so one that has been made can seem unstable, most of all where that element is among its competing phases.", "r²SCAN can give a metal moments that are too large, or that the real one lacks, and can choose the wrong order."], "structure": {"cell": {"a": 6.99}, "sites": [["Mg", "4a", 0, 0, 0], ["Hf", "4c", 0.25, 0.25, 0.25], ["Fe", "16e", 0.624, 0.624, 0.624]], "relaxed_in": "r²SCAN", "starting_structure": "a calculated one from the Alexandria database"}, "values": {"mean_charges_e": {"Mg": 1.56, "Hf": 1.25, "Fe": -0.7}, "mean_basin_volumes_Å3": {"Mg": 5.6, "Hf": 15.6, "Fe": 16.1}}, "ground_state": {"method": "r²SCAN", "program": "our DFT code", "energy_above_hull_meV_per_atom": 96, "magnetic_order": "ferrimagnetic"}, "run_times": {"this_property": ["Our DFT code, r²SCAN single point with Bader charges (6 atoms, 1,024 k-points, spin-polarised): 66 s on 4 vCPUs (Intel Xeon)."]}}